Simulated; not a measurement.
{"formula": "Li2SrPuO6", "space_group": "R-3", "property": "relaxed structure and formation energy", "method": {"name": "r²SCAN", "program": "dft", "known_error": "On compounds of Pa to Cm in our tests, with or without rVV10, it missed over 50 measured formation enthalpies by 0.07 to 0.08 eV per atom and 147 volumes by 2.2% on average."}, "notes": ["A learned potential took the relaxation's first steps, and DFT finished it. No distortion of lower symmetry was looked for, except any that an order of spins or orbitals brings, so the crystal may be unstable against one.", "The values with spin–orbit coupling rest on a further run, with no atom moved. All the others leave it out. With Pa to Cm we haven't tested the coupling's effect on the formation energy against measurement, and it can differ much between functionals and between programs.", "The hull is built from a list of measured and predicted phases of these elements, in the same method. Most of those were relaxed by a learned potential and then loosely by DFT, which in a few left the potential's cell as it was.", "In our tests the cohesive energies of Th to Cm missed by up to 1 eV per atom.", "The density takes Pu's mass number as 244.", "The formation energy is relative to bcc Li, fcc Sr (ferromagnetic in r²SCAN, unlike the real metal; the moments lower that metal by about 8 meV per Sr atom), distorted δ-Pu (not its usual form, antiferromagnetic in r²SCAN, unlike the real metal) and O₂ molecules.", "Our list of phases has no other structure of this formula, so none was compared.", "Plutonium has no stable isotope, so this crystal is radioactive.", "Its two gaps alone don't show whether spin–orbit coupling has inverted the bands.", "Where empty 5f levels set the gap, that in r²SCAN can be far narrower than a hybrid functional's, and we haven't tested it against measurement.", "With spin–orbit coupling a gap in r²SCAN is usually too narrow, unless the bands are inverted, so it needn't be nearer the real one than the gap without."], "caution": "Some of these results are doubtful; see the notes after them.", "values": {"formation_energy_eV_per_atom": -2.345, "energy_above_hull_meV_per_atom": 144, "cohesive_energy_eV_per_atom": 4.87, "band_gap_eV": 0.61, "gap_is_direct": true, "least_direct_gap_eV": 0.61, "density_g_per_cm3": 5.36, "volume_Å3_per_atom": 13.68, "magnetic_order": "none", "formation_energy_with_spin_orbit_eV_per_atom": -2.427, "band_gap_with_spin_orbit_eV": 0.38, "least_direct_gap_with_spin_orbit_eV": 0.4, "dimensions_of_bonding": 3, "is_polar": false, "nearest_neighbours_Å": {"Pu–O": 1.96, "Li–O": 2.0, "Sr–O": 2.51}, "neighbours": {"Li": "6 O (3 at 2.00 and 3 at 2.29 Å) [LiO₆ octahedron, uneven bonds, angles 78 to 108°]", "Sr": "6 O at 2.51 Å [SrO₆ octahedron, angles 77 to 103°]", "Pu": "6 O at 1.96 Å [PuO₆ octahedron]", "O": "1 Pu at 1.96 Å, 2 Li at 2.00 and 2.29 Å and 1 Sr at 2.51 Å"}, "shortest_distances_of_other_pairs_Å": {"Li–Pu": 3.07, "Li–Li": 3.13, "Li–Sr": 3.18}, "lowest_mixture_of_other_formulas": [{"formula": "Li5PuO6", "space_group": "C2/m", "share_of_atoms": 0.4, "formation_energy_eV_per_atom": -2.358, "structure_is_from": "Alexandria"}, {"formula": "LiSr2PuO6", "space_group": "P2_1/c", "share_of_atoms": 0.333, "formation_energy_eV_per_atom": -2.819, "structure_is_from": "Alexandria"}, {"formula": "SrPuO4", "space_group": "Pbcm", "share_of_atoms": 0.2, "formation_energy_eV_per_atom": -3.02, "structure_is_by_analogy": true}, {"formula": "O2", "space_group": "C2/m", "share_of_atoms": 0.067, "formation_energy_eV_per_atom": -0.028, "structure_is_from": "the Materials Project"}], "energy_above_that_mixture_meV_per_atom": 144}, "structure": {"cell": {"a": 5.284, "c": 16.975}, "sites": [["Li", "6c", 0, 0, 0.1872], ["Sr", "3a", 0, 0, 0], ["Pu", "3b", 0, 0, 0.5], ["O", "18f", 0.0079, 0.313, 0.5633]], "relaxed_in": "r²SCAN", "before_relaxation": {"source": "a calculated one from the Alexandria database", "space_group": "R-3", "cell": {"a": 5.358, "c": 17.113}, "sites": [["Li", "6c", 0, 0, 0.1872], ["Sr", "3a", 0, 0, 0], ["Pu", "3b", 0, 0, 0.5], ["O", "18f", 0.0114, 0.3135, 0.5635]]}}, "notes_on_the_results": {"notes": ["With a gap as narrow as this crystal's, r²SCAN can put the wrong valley lowest, as it does in Ge.", "Through its 6 O, Li shares a face with 1 Sr, edges with 3 Li and 3 Pu, and corners with 3 Sr. Through its 6 O, Sr shares faces with 2 Li, and corners with 6 Li and 6 Pu. Through its 6 O, Pu shares edges with 6 Li, and corners with 6 Sr.", "No moments survive from a start with parallel spins. The first, coarse run had moments, which died in the relaxation.", "The band gap is direct, at the zone-boundary point k = (0, 0.5, 1). The conduction bands are as low at the zone-boundary point k = (0, 0, 1.5), to within 0.01 eV. Here k is in the reciprocal axes of the conventional cell."]}, "run_times": {"relaxation_and_ground_state": ["The learned potential PET-OMat, first guess at the structure, which DFT may not use (10 atoms): 15 s on 4 vCPUs (Intel Xeon).", "r²SCAN single point, 4 runs (10 atoms): from 10 s (98 k-points) to 31 s (81 k-points, spin-polarised) on 4 vCPUs (Intel Xeon), summing to 90 s.", "r²SCAN single point (10 atoms, 81 k-points, spin-polarised): 17 s on 16 vCPUs (Intel Xeon).", "r²SCAN relaxation, 2 runs (10 atoms, 320 k-points, spin-polarised, 6 steps): 35 to 60 s each on 16 vCPUs.", "r²SCAN single point with band energies (10 atoms, 196 k-points, bands at 139 k-points): 8 s on 16 vCPUs (Intel Xeon).", "r²SCAN single point with band energies (10 atoms, 196 k-points, bands at 37 k-points): 15 s on 4 vCPUs (Intel Xeon).", "r²SCAN+SOC single point with band energies, 2 runs (10 atoms, 98 k-points): 6 s (bands at 11 k-points) and 1.7 min (with a search for the band edges over many further k-points) on 16 vCPUs.", "Together these used 68 vCPU-minutes."]}}